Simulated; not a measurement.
{"formula": "CdZnSe2", "space_group": "P-4m2", "property": "point defect", "of": {"defect": "Se on Zn's site"}, "method": {"name": "DD-RSH-CAM supercell at one k-point, with the atoms held where r²SCAN+rVV10 left them after a search in PBEsol, and corrected for its size", "program": "VASP 6.6.1, with our DFT code for the band gap and the permittivities, and pydefect 0.10.1 for the correction", "known_error": "This sort of defect wasn't checked systematically, but donors' levels deeper than 0.1 eV were 0.4 eV from measured ones on average, and anion vacancies' 0.2 eV."}, "notes": ["Charges from +4 to −2 were calculated, in a supercell of 48 atoms whose images lie 11.0 Å apart. There, at one mean-value k-point, away from Γ, VASP relaxed 22 defect structures with PBEsol, and then, with r²SCAN+rVV10, the best at each charge that the defect held. A relaxation stops, often at its first step in the second functional, once it is predicted to gain under 4 meV more in the first or 8 meV in the second, and that gain is counted. One that runs out of steps may have up to 50 meV left. The size correction (after Kumagai and Oba) uses a static permittivity of 9.6 to 9.8 by axis.", "Only the nearest neighbours are listed, so longer bonds may be left out.", "The remaining notes are on the crystal's structure and ground state.", "The gap in r²SCAN+rVV10 is typically 20 to 30% too narrow, by our tests."], "structure": {"cell": {"a": 4.125, "c": 5.939}, "sites": [["Cd", "1a", 0, 0, 0], ["Zn", "1c", 0.5, 0.5, 0.5], ["Se", "2g", 0, 0.5, 0.2739]], "relaxed_in": "r²SCAN+rVV10", "starting_structure": "a calculated one from the Materials Project"}, "values": {"host_band_gap_eV": 2.38, "stable_charges": [2, 1, 0, -2], "further_charges_may_be_stable": true, "transition_levels": [{"charges": "+2/+1", "above_valence_band_eV": 0.32, "below_conduction_band_eV": 2.06}, {"charges": "+1/0", "above_valence_band_eV": 0.71, "below_conduction_band_eV": 1.68}, {"charges": "0/-2", "above_valence_band_eV": 1.92, "below_conduction_band_eV": 0.46}]}, "ground_state": {"method": "r²SCAN+rVV10", "program": "our DFT code", "energy_above_hull_meV_per_atom": 14, "magnetic_order": "none"}, "notes_on_the_results": {"notes": ["VASP then ran DD-RSH-CAM on five of the defect's structures and on the perfect cell, with the atoms held. Those are the states that were stable in r²SCAN or might become so, and the hybrid hasn't tested any other charge. The valence-band top is the perfect cell's highest level, moved by r²SCAN's step from its k-point to the true top, and the gap of 2.4 eV is DD-RSH-CAM's by our DFT code. DD-RSH-CAM's share of exact exchange falls from 100% at short range to 15% at long range, which is the inverse of the crystal's electronic permittivity, and is half way between at 0.4 Å.", "As the Fermi level rises through the gap, the defect's charge goes from +2 to +1, then 0, then −2. (+2/+1) lies 0.32 eV above the valence-band top and 2.06 eV below the conduction-band bottom. (+1/0) lies 0.71 eV above the valence-band top and 1.68 eV below the conduction-band bottom. (0/−2) lies 1.92 eV above the valence-band top and 0.46 eV below the conduction-band bottom. It takes more than one electron at once, but there the charge −1 lies 0.06 eV higher, so near that a negative U isn't shown.", "Counting from the valence-band top, the study from r²SCAN+rVV10's energies, in HSE06's gap of 1.8 eV, has (+2/+1) at 0.04 eV; (+1/0) at 0.45 eV; (0/−2) at 1.48 eV. That puts (+2/+1) 1.80 eV, (+1/0) 1.39 eV and (0/−2) 0.36 eV below HSE06's conduction-band bottom.", "At a charge of +2, it has 4 Se at 2.55 to 2.59 Å, where Zn had 4 Se at 2.46 Å. At a charge of +1, with one unpaired electron and 84% of the atoms' spin on two Se, it has 3 Se at 2.47 to 2.60 Å, where Zn had 4 Se at 2.46 Å (of which 1 Se is now 3.04 Å away), and lies 0.5 Å off the site. At a charge of 0, it has 3 Se at 2.47 to 2.61 Å, where Zn had 4 Se at 2.46 Å (of which 1 Se is now 3.35 Å away), and lies 0.9 Å off the site. At a charge of −2, it has 2 Se at 2.52 to 2.89 Å and 2 Cd at 2.69 to 2.73 Å, where Zn had 4 Se at 2.46 Å (of which 2 Se are now 3.47 to 3.53 Å away), and lies 1.7 Å off the site, and one Se atom has moved 1.4 Å away from the defect's site.", "The remaining notes are on the crystal's structure and ground state.", "Another structure of this formula, one built by analogy in space group I-42d, lies 10 meV per atom below the crystal."]}, "run_times": {"this_property": ["Our DFT code, r²SCAN DFPT permittivity and Born charges with their ground state (4 atoms, 216 k-points, 1,000-point k-mesh for the density and further k-points of its own for the field's response): 58 s on 4 vCPUs (AMD EPYC).", "Our DFT code, RPA@r²SCAN dielectric matrix at one q-point with its ground state (4 atoms, 4 k-points, 907 empty bands, 150 eV screening cutoff): 8 s on 16 vCPUs (AMD EPYC).", "Our DFT code, DD-RSH-CAM single point (4 atoms, 245 k-points): 34 s on 16 vCPUs (AMD EPYC).", "Our DFT code, r²SCAN single point, 2 runs (4 atoms): 8 s (96 k-points) and 8 s (392 k-points) on 4 vCPUs (AMD EPYC).", "Our DFT code, r²SCAN single point with band energies, 3 runs (4 atoms): from 6 s (96 k-points, bands at 3 k-points) to 13 s (245 k-points, bands at 4 k-points) on 4 vCPUs, summing to 28 s.", "Our DFT code, HSE06 single point (4 atoms, 245 k-points): 20 s on 16 vCPUs (AMD EPYC).", "Our DFT code, r²SCAN DFPT Γ-point phonons, permittivity and Born charges with their ground state (4 atoms, 216 k-points, 1,000-point k-mesh for the density and further k-points of its own for the field's response): 3.3 min on 4 vCPUs (Intel Xeon).", "pydefect, finite-size charge corrections, 25 runs: 2 to 3 s each on 4 vCPUs (AMD EPYC), summing to 62 s.", "Its runs, timed or not, include those on the perfect crystal, and the semilocal search for the defect's structures."]}}